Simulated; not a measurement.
{"formula": "DyCr2Si2", "space_group": "I4/mmm", "property": "magnetic ground state among collinear orders", "method": {"name": "r²SCAN", "program": "our DFT code", "known_error": "On metals of V to Ni other than oxides and halides in our tests, it told rightly whether a magnet has a net moment or is an antiferromagnet in 82 of 96, made strong magnets' net moments 14% too large on average, and gave moments to 13 of 22 that have no magnetic order. Its competing phases and elements may have used one too. Put on one zero, their energies agreed within 0.13 meV per atom in nine of ten, but about one magnetic run in fifty ended in another state."}, "notes": ["The moments are spins alone, and a site's is that within a sphere whose radius is about 0.4 of its atom's shortest bond.", "Dy is calculated as trivalent, with its 4f electrons held in the core, so their moment and levels are left out. Its PAW file is pslibrary's, regenerated with an added f projector that was set by agreement with VASP.", "r²SCAN can give a metal moments that are too large, or that the real one lacks, and can choose the wrong order.", "r²SCAN's large moments on Cr made several metals' volumes over 5% too large in our tests."], "caution": "Some of these results are doubtful; see the notes after them.", "structure": {"cell": {"a": 3.971, "c": 10.689}, "sites": [["Dy", "2a", 0, 0, 0], ["Cr", "4d", 0, 0.5, 0.25], ["Si", "4e", 0, 0, 0.3888]], "relaxed_in": "r²SCAN", "starting_structure": "a calculated one from the Materials Project"}, "values": {"magnetic_order_without_4f_moments": "antiferromagnetic", "kind_of_order_is_decided_in_this_method": true, "net_moment_without_4f_moments_μB_per_formula_unit": 0.0, "site_moments_without_4f_moments_μB": {"Cr": [2.87, -2.87]}, "list_of_orders": [{"order": "the ground state's order (spins opposed in all of the Cr–Cr pairs at 2.85 Å and all at 5.29 Å)", "energy_meV_per_magnetic_atom": -315}, {"order": "spins opposed in all of the Cr–Cr pairs at 2.85 Å and none at 5.29 Å", "energy_meV_per_magnetic_atom": -145}, {"order": "spins opposed in half of the Cr–Cr pairs at 2.85 Å and none at 5.29 Å", "energy_meV_per_magnetic_atom": -94}, {"order": "spins opposed in half of the Cr–Cr pairs at 2.85 Å and half at 5.29 Å", "energy_meV_per_magnetic_atom": -45}, {"order": "parallel spins", "energy_meV_per_magnetic_atom": 0}]}, "ground_state": {"method": "r²SCAN", "program": "our DFT code", "energy_above_hull_meV_per_atom": 0}, "notes_on_the_results": {"notes": ["By their coarse meshes of k-points, the list's energies can be several meV off.", "Spins are opposed in all of the Cr–Cr pairs at 2.81 Å and in none at 3.97 Å. The spins form alternating (101) layers, 1.9 Å apart.", "This is the lowest state found from nine collinear starts. The list's distances and energies, per Cr, are from rougher runs with fewer k-points, on the structure relaxed from parallel spins. With the two compared states relaxed and with the full k-points, this state lies 339 meV per Cr below parallel spins. The list leaves out further states, from −30 up."]}}